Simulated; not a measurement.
{"formula": "BaMgSn6", "space_group": "P4/mmm", "property": "relaxed structure and formation energy", "method": {"name": "r²SCAN", "program": "dft", "known_error": "On alloys and other crystals with few anions or none in our tests, it missed measured formation enthalpies by 0.05 eV per atom and volumes by 1.5% on average. Its competing phases and elements may have used any of our builds. Put on one zero, their energies agreed within 0.13 meV per atom in nine of ten, but about one magnetic run in fifty ended in another state."}, "notes": ["A learned potential took the relaxation's first steps, and DFT finished it. No distortion of lower symmetry was looked for, except any that an order of spins or orbitals brings, so the crystal may be unstable against one.", "The values with spin–orbit coupling rest on a further run, with no atom moved. All the others leave it out.", "The hull is built from a list of measured and predicted phases of these elements, in the same method. Most of those were relaxed by a learned potential and then loosely by DFT, which in a few left the potential's cell as it was.", "The states at the Fermi level are averaged over about 0.1 eV.", "A label such as Sn1 counts that element's sites, in the structure's order.", "The formation energy is relative to bcc Ba, hcp Mg and grey Sn.", "Our list of phases has no other structure of this formula, so none was compared.", "r²SCAN puts grey tin, the reference for Sn, about 0.1 eV per atom too far below white tin, the metal (against the real difference in Mehl et al., arXiv:2010.07168). So a metal's formation energy can be about 0.1 eV too high for each Sn atom, as our fit to measured intermetallics also finds, with a wide scatter. That changes its energy above the hull only where elemental Sn is a competing phase."], "structure": {"cell": {"a": 5.708, "c": 7.628}, "sites": [["Ba", "1a", 0, 0, 0], ["Mg", "1b", 0, 0, 0.5], ["Sn", "2h", 0.5, 0.5, 0.1927], ["Sn", "4i", 0, 0.5, 0.3118]], "relaxed_in": "r²SCAN", "before_relaxation": {"source": "a calculated one from the Alexandria database", "space_group": "P4/mmm", "cell": {"a": 5.664, "c": 7.922}, "sites": [["Ba", "1a", 0, 0, 0], ["Mg", "1b", 0, 0, 0.5], ["Sn", "2h", 0.5, 0.5, 0.1836], ["Sn", "4i", 0, 0.5, 0.3146]]}}, "values": {"formation_energy_eV_per_atom": -0.173, "energy_above_hull_meV_per_atom": 138, "cohesive_energy_eV_per_atom": 3.09, "band_gap_eV": 0.0, "states_at_fermi_level_per_eV_per_atom": 0.55, "unenhanced_sommerfeld_coefficient_mJ_per_K2_per_mol_of_atoms": 1.31, "density_g_per_cm3": 5.84, "volume_Å3_per_atom": 31.06, "magnetic_order": "none", "formation_energy_with_spin_orbit_eV_per_atom": -0.173, "band_gap_with_spin_orbit_eV": 0.0, "states_at_fermi_level_with_spin_orbit_per_eV_per_atom": 0.56, "dimensions_of_bonding": 3, "is_polar": false, "nearest_neighbours_Å": {"Sn–Sn": 2.87, "Mg–Sn": 3.19, "Ba–Sn": 3.71}, "neighbours": {"Ba": "8 Sn at 3.71 Å and 2 Mg at 3.81 Å [8 more Sn at 4.30 Å]", "Mg": "8 Sn at 3.19 Å and 2 Ba at 3.81 Å", "Sn1": "5 Sn (1 at 2.94 and 4 at 3.00 Å) [square pyramid]", "Sn2": "3 Sn (1 at 2.87 and 2 at 3.00 Å), 2 Mg at 3.19 Å and 2 Ba at 3.71 Å"}, "lowest_mixture_of_other_formulas": [{"formula": "Sn", "share_of_atoms": 0.469}, {"formula": "BaSn2", "space_group": "P-3m1", "share_of_atoms": 0.281, "formation_energy_eV_per_atom": -0.696, "structure_is_from": "the Materials Project"}, {"formula": "BaMg4Sn3", "space_group": "P4/mmm", "share_of_atoms": 0.25, "formation_energy_eV_per_atom": -0.464, "structure_is_by_analogy": true}], "energy_above_that_mixture_meV_per_atom": 138}, "notes_on_the_results": {"notes": ["No moments survive from a start with parallel spins."]}, "run_times": {"relaxation_and_ground_state": ["The learned potential PET-MAD, first guess at the structure, which DFT may not use (8 atoms): 11 s on 4 vCPUs (AMD EPYC).", "r²SCAN single point, 4 runs (8 atoms): from 12 s (36 k-points, spin-polarised) to 24 s (360 k-points) on 4 vCPUs (Intel Xeon), summing to 67 s.", "r²SCAN relaxation (8 atoms, 150 k-points, 5 steps): 23 s on 4 vCPUs (Intel Xeon).", "r²SCAN single point with band energies (8 atoms, 245 k-points, bands at 90 k-points): 12 s on 16 vCPUs (Intel Xeon).", "r²SCAN single point with density of states (8 atoms, 72 k-points, 576-point k-mesh for the density of states): 23 s on 4 vCPUs (Intel Xeon).", "r²SCAN+SOC single point with density of states (8 atoms, 72 k-points, 576-point k-mesh for the density of states): 16 s on 16 vCPUs (AMD EPYC).", "Together these used 16 vCPU-minutes."]}}